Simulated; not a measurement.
{"formula": "AgI", "space_group": "P4/nmm", "property": "refractive index and optical absorption", "method": {"name": "r²SCAN with spin–orbit coupling, by independent particles, with the shift that would give HSE06's gap without the coupling, and without excitons, local fields or phonons", "program": "dft", "known_error": "In our tests it missed 15 measured gaps of compounds of Tl, Pb or Bi by 0.4 eV on average, mostly too low, and eight refractive indices were 4% too high."}, "notes": ["Each transition is smeared by 0.1 eV, which limits how well an onset is placed.", "Local fields would lower the index and the absorption most for light polarised perpendicular to its layers. In our tests on four layered semiconductors, that index less the one within the layers was 0.2 to 0.6 too high, so a large birefringence may be half the real one, and a small one many times too small or of the wrong sign.", "The onsets share the error of HSE06's gap. In our tests on 80 compounds of Cu or Ag, HSE06 missed the measured gap by 0.35 eV on average, and was usually too narrow.", "The remaining notes are on the crystal's structure and ground state.", "r²SCAN+rVV10 puts Cu's and Ag's filled d levels too high, so such a compound's gap is typically 1 to 2 eV too narrow, and can close.", "With spin–orbit coupling a gap in r²SCAN+rVV10 is usually too narrow, so it needn't be nearer the real one than the gap without."], "values": {"refractive_index_at_long_wavelengths": 2.29, "electronic_permittivity": 5.22, "refractive_index_at_589_nm": 2.46, "refractive_index_at_589_nm_by_polarisation": {"across c": 2.44, "along c": 2.5}, "birefringence_at_long_wavelengths": 0.084, "birefringence_at_589_nm": 0.053, "abbe_number": null, "onset_of_direct_absorption_at_1_per_μm_eV": 2.25, "onset_above_band_gap_eV": 0.14, "onset_of_direct_absorption_at_10_per_μm_eV": 3.64, "direct_absorption_at_589_nm_per_μm": 0, "efficiency_of_an_ideal_solar_cell_0.5_μm_thick_by_direct_absorption_percent": 16.4}, "measured": ["Measured on AgI (zincblende, F-43m): electronic permittivity 4.9.", "Measured on AgI (zinc blende, F-43m): electronic permittivity 4.72.", "Measured on AgI (phase not stated): refractive index 2.21 (at 589 nm).", "Measured on AgI (iodyrite, P63mc): refractive index 2.21 (single crystal, at 589 nm, in the basal plane).", "Measured on AgI (phase not stated): refractive index 2.22 (along c).", "Measured on AgI (phase not stated): refractive index 2.218 (at 589 nm, 298 K).", "Measured on AgI (phase not stated): refractive index 2.21 (in the basal plane).", "Measured on AgI (iodargyrite, P63mc): refractive index 2.21 (at 589 nm).", "Measured on AgI (hexagonal, P63mc): refractive index 2.21 (at 589 nm, in the basal plane, 298 K).", "Measured on AgI (iodyrite, P63mc): size of the birefringence 0.01 (single crystal, at 589 nm)."], "structure": {"origin_choice": 2, "cell": {"a": 4.394, "c": 6.44}, "sites": [["Ag", "2a", 0.75, 0.25, 0], ["I", "2c", 0.25, 0.25, 0.2912]], "relaxed_in": "r²SCAN+rVV10", "starting_structure": "a calculated one from the Materials Project"}, "ground_state": {"method": "r²SCAN+rVV10", "program": "dft", "energy_above_hull_meV_per_atom": 0, "magnetic_order": "none"}, "notes_on_the_results": {"notes": ["Every transition is moved up by 0.59 eV, which without the coupling would make the least direct gap 2.38 eV, as in HSE06. The coupling narrows r²SCAN's least direct gap by 0.27 eV, to 1.52 eV, which the shift makes 2.11 eV. It narrows r²SCAN's band gap by 0.27 eV, and the same change turns the 2.38 eV in HSE06 into 2.11 eV.", "Some polarisation reaches 1 per μm at 2.18 eV, and at 2.56 eV all of them do, a spread of 0.38 eV. By axis, it is first reached at 2.18 eV across c and 2.56 eV along c.", "Up to 9 eV, the mean ε₂, smoothed by 0.1 eV, has peaks of 3.6 at 4.2 eV and 9.9 at 7.1 eV.", "The mean index rises by 0.1222 from 656 to 486 nm, for an Abbe number of 12.0, which doesn't count, since the crystal absorbs at or near those wavelengths.", "Sunlight (AM1.5G) offers 12.3 mA/cm² above the band gap of 2.11 eV, of which a film 500 nm thick on a mirror, with no reflection at its front, absorbs 9.9. With only the radiative loss of a perfect absorber with that gap, a film's efficiency would be 16.4%.", "Without the coupling, by the same functional and shift, absorption would reach 1 per μm at 2.43 eV, which is 0.05 eV above its band gap of 2.38 eV; the spread between polarisations would be 0.64 eV; the index at 589 nm would be 2.42; a film's efficiency would be 13.0%."]}, "run_times": {"this_property": ["r²SCAN single point, 2 runs (4 atoms): 5 s (72 k-points) and 6 s (294 k-points) on 4 vCPUs (AMD EPYC).", "r²SCAN single point with band energies, 2 runs (4 atoms, 72 k-points): 5 s (bands at 3 k-points) and 9 s (bands at 66 k-points) on 4 vCPUs (AMD EPYC).", "HSE06 single point (4 atoms, 72 k-points): 8 s on 16 vCPUs (AMD EPYC).", "r²SCAN+SOC single point with band energies (4 atoms, 72 k-points, with a search for the band edges over many further k-points): 7 s on 16 vCPUs (AMD EPYC).", "r²SCAN+SOC single point with independent-particle optics (4 atoms, 245 k-points, 30,625-point k-mesh for the optics, 118 bands): 8.2 min on 16 vCPUs (AMD EPYC).", "r²SCAN single point with independent-particle optics (4 atoms, 245 k-points, 30,625-point k-mesh for the optics, 59 bands): 52 s on 16 vCPUs (AMD EPYC).", "r²SCAN single point with independent-particle optics (4 atoms, 150 k-points, 75-point k-mesh for the optics, 59 bands, k·p interpolation between the k-points): 26 s on 4 vCPUs (AMD EPYC).", "Together these used 2.5 vCPU-hours."]}}